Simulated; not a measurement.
{"formula": "BaRuO3", "space_group": "P6_3/mmc", "property": "dilute substitutional solute", "of": {"solute": "Ir"}, "method": {"name": "r²SCAN supercell, relaxed in a fixed cell and corrected for its strain", "program": "dft", "known_error": "In pure non-magnetic metals, plain r²SCAN missed 22 measured heats of solution by 0.13 eV on average and up to 0.5, 32 changes of volume by 0.6 Å³ and up to 3.8, with transition metals' the worst, and 18 bindings with a vacancy by 0.07 eV and up to 0.2, and all three heats at saturation were 0.3 to 0.7 eV too high; no compound was checked; no magnet was checked in this functional."}, "notes": ["Those differ slightly, which adds to the error of any difference between the runs, and can by itself fail a check.", "One atom of Ir took the place of one of Ru or Ba or O in an antiferromagnetic supercell of 60 atoms that repeats every 9.5 Å, and the atoms were relaxed in the fixed cell. Each of five unlike sites was calculated.", "An element's sites are numbered in the order in which the structure lists them.", "The remaining notes are on the crystal's structure and ground state.", "Without a U, r²SCAN can turn an insulating oxide or halide with moments into a metal.", "r²SCAN can give a metal moments that are too large, or that the real one lacks, and can choose the wrong order."], "caution": "The crystal's structure or ground state is in some doubt; see the notes after the results.", "values": {"replaces": "Ru", "heat_of_solution_from_its_element_eV": -0.61, "chemical_potential_of_the_replaced_atom_for_that_heat_from_its_element_eV": -1.73, "heat_of_solution_at_saturation_eV": 0.18, "change_of_volume_Å3_per_solute_atom": 1.9, "solute_moment_μB": 0.2}, "structure": {"cell": {"a": 5.748, "c": 9.539}, "sites": [["Ba", "2a", 0, 0, 0], ["Ba", "2c", "1/3", "2/3", 0.25], ["Ru", "4f", "1/3", "2/3", 0.6152], ["O", "6g", 0.5, 0, 0], ["O", "6h", 0.821, 0.642, 0.25]], "relaxed_in": "r²SCAN", "starting_structure": "a calculated one from the Materials Project"}, "ground_state": {"method": "r²SCAN", "program": "dft", "energy_above_hull_meV_per_atom": 0, "magnetic_order": "antiferromagnetic"}, "notes_on_the_results": {"notes": ["Its heat of solution on Ru is −0.61 eV, counted from fcc Ir (space group Fm-3m), so dissolving it gives off heat. That is for the growth of the host that favours the solute most, with a chemical potential, counted from the element at 0 K, of −1.73 eV for Ru, in equilibrium with O₂ gas at 1000 K and 1 bar and solid Ba₅Ru₃O₁₂ (structure by analogy). The heat would be 4.16 eV on Ba1, 4.24 eV on Ba2, 4.30 eV on O2 and 5.53 eV on O1, in the growth that favours each. So those differences needn't be site preferences. The Ir prefers the site of Ru to that of Ba1 by 5.04 eV where the host is grown poorest in Ru, the site of Ru to that of Ba1 by 4.50 eV where it is poorest in Ba, and the site of Ru to that of O2 by 3.17 eV where it is poorest in O. At saturation the heat on Ru is 0.18 eV, with chemical potentials, counted from the elements at 0 K, of 0.00 eV for Ir and −0.94 eV for Ru, in equilibrium with solid Ba₃Ru₂IrO₉ (structure by analogy). That heat depends on how stable solid Ba₃Ru₂IrO₉ really is, for which only a predicted structure was used. The higher the heat at saturation, the less dissolves.", "With the Ir on Ru, relaxing moves the nearest atoms: 6 O by 0.01 Å outwards on average. The Ir stays on the site, and as nearest neighbours has 6 O at 2.01 Å. By the cell's stress and the host's bulk modulus, each atom of Ir would swell the crystal by 1.9 Å³, or 14% of a mean atom's volume. The Ir has a moment of 0.17 μB. A real solute's may fluctuate or be screened, which this calculation can't show, and its size and heat depend on it. The cell has a net moment of 0.42 μB, against the solute's.", "On Ba1 the Ir would change the volume by −1.3 Å³, ends 1.15 Å off the site, has a moment of 0.38 μB, and has 5 O at 2.11 to 2.13 Å. On Ba2 it would change the volume by −0.5 Å³, ends 1.15 Å off the site, has next to no moment, and has 5 O at 1.96 to 2.12 Å. On O2 it would change the volume by +4.5 Å³, ends 0.86 Å off the site, has next to no moment, and has 2 O at 2.24 Å and 2 Ru at 2.50 Å. On O1 it would change the volume by +16.9 Å³, ends 0.75 Å off the site, has next to no moment, and has 2 Ru at 2.27 Å and 2 O at 2.31 to 2.39 Å.", "No site between the atoms was calculated. Each cell was relaxed again after the Ir had been pushed 0.3 Å off its place, so that no symmetry could hold it. That lowered the cell's energy by 2.13 eV for the lone Ir on Ba1, 0.81 eV for the lone Ir on Ba2 and 0.99 eV for the lone Ir on O1, and the results above are for those forms. A lower form may still have been missed. Zero-point motion and the entropy of vibrations are left out.", "The remaining notes are on the crystal's structure and ground state.", "The Ru ions lie on a symmetry axis and, by a rough count from the net moment, may have their d level partly filled, and no run started from a Jahn–Teller distortion that alternates from ion to ion. So r²SCAN could have missed a gap that needs such a distortion, or an order of the orbitals or charges.", "The ground state leaves out spin–orbit coupling, which is strong on Ru, and can change or remove the moments, and with them the order and any gap."]}, "run_times": {"this_property": ["Choice of a supercell: 1 s on 16 vCPUs (AMD EPYC).", "r²SCAN single point (20 atoms, 648 k-points, spin-polarised): 86 s on 4 vCPUs (Intel Xeon 6975P-C).", "r²SCAN single point, 23 runs (spin-polarised): from 29 s (20 atoms, 648 k-points) to 13 min (60 atoms, 6×6×6 k-mesh) on 16 vCPUs (AMD EPYC), summing to 69 min.", "r²SCAN relaxation in a fixed cell, 20 runs (60 atoms, 3×3×3 k-mesh, spin-polarised): from 33 s (5 steps) to 6.4 min (12 steps) on 16 vCPUs (AMD EPYC), summing to 48 min.", "r²SCAN single point, 3 runs (60 atoms, spin-polarised): from 92 s (3×3×3 k-mesh) to 5.8 min (6×6×6 k-mesh) on 16 vCPUs (AMD EPYC), summing to 9.1 min.", "Together these used 34 vCPU-hours.", "Its runs, timed or not, include those on the perfect crystal, but not any shared ones behind its elements' energies and its competing phases."]}}